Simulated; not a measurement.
{"formula": "V5O9", "space_group": "P-1", "property": "band gap", "method": {"name": "HSE06, without phonons or spin–orbit coupling", "program": "dft", "known_error": "In our tests on seven magnetic oxides of Ti or V, HSE06's gap was 0.9 to 2.2 eV wider than the measured one."}, "notes": ["The least direct gap is taken within one spin.", "HSE06's band edges were sought on its k-mesh, at points where the ground state's bands lie at or near their edges, and where its own levels pointed to a narrower gap. So a place that symmetry doesn't fix is usually taken from those bands, and is only rough.", "HSE06 can hold up moments and open a false gap in a compound that is really a metal, as many with one d electron or a mixed valence are.", "Coordinates of k are in the reciprocal axes of the conventional cell.", "The remaining notes are on the crystal's structure and ground state.", "r²SCAN+U can choose the wrong magnetic order, or give one to a crystal that really has none."], "caution": "The crystal's structure or ground state is in some doubt; see the notes after the results.", "structure": {"cell": {"a": 5.5, "b": 6.962, "c": 8.404, "alpha": 70.55, "beta": 74.75, "gamma": 71.83}, "sites": [["V", "1a", 0, 0, 0], ["V", "1c", 0, 0.5, 0], ["V", "2i", 0.2659, 0.1833, 0.5754], ["V", "2i", 0.2782, 0.6776, 0.5833], ["V", "2i", 0.3599, 0.6634, 0.1963], ["V", "2i", 0.3593, 0.145, 0.2124], ["O", "2i", 0.0282, 0.688, 0.756], ["O", "2i", 0.0636, 0.7021, 0.4194], ["O", "2i", 0.0907, 0.696, 0.0788], ["O", "2i", 0.2526, 0.9631, 0.136], ["O", "2i", 0.2873, 0.996, 0.7943], ["O", "2i", 0.3113, 0.9643, 0.4647], ["O", "2i", 0.3719, 0.3498, 0.9772], ["O", "2i", 0.4086, 0.3488, 0.3269], ["O", "2i", 0.4189, 0.3678, 0.633]], "relaxed_in": "r²SCAN+U (U = 1 eV on V)", "starting_structure": "a measured one from the Crystallography Open Database"}, "values": {"band_gap_eV": 0.83, "gap_type": "indirect", "valence_top_at": "zone-boundary point k = (0, 0.5, 0)", "conduction_bottom_at": "near k = (0.4, 0, 0.07)", "least_direct_gap_eV": 1.0, "least_direct_gap_at": "near k = (0.07, −0.38, 0.09)", "sizes_of_the_largest_moments_within_atomic_spheres_μB": {"V": 1.46}}, "measured": ["Measured: band gap 0.2 eV."], "ground_state": {"method": "r²SCAN+U", "program": "dft", "energy_above_hull_meV_per_atom": 1, "band_gap_eV": 0.0, "magnetic_order": "ferromagnetic"}, "notes_on_the_results": {"notes": ["Both edges belong to the majority spin.", "The structure was relaxed as a metal's, since r²SCAN+U leaves it no gap.", "The remaining notes are on the crystal's structure and ground state.", "The crystal comes out as a metal with its U, which suits insulators: a U favours moments, and an order of charges or orbitals that would open a gap can be missed."]}, "run_times": {"this_property": ["HSE06 single point with band energies, 4 runs (28 atoms, 60 k-points, spin-polarised): from 93 min (bands at 9 k-points) to 3.3 h (bands at 15 k-points) on 16 vCPUs (AMD EPYC), summing to 8.4 h.", "PBEsol+U single point, 2 runs (28 atoms, 12 k-points, spin-polarised): 31 s to 5.3 min each on 4 vCPUs.", "PBEsol+U search for the lowest filling of the orbitals (28 atoms, 12 k-points, spin-polarised, light settings): 4.8 min on 4 vCPUs (Intel Xeon).", "Together these used 135 vCPU-hours."]}}